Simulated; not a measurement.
{"fragment": "Mo(CO)", "formula": "MoCO", "face": "Mo(321)", "about": "Part of a network of reactions for the thermal atomic layer deposition of Mo on itself. The slab was cut from the crystal at rev-vdW-DF2's lattice (a = 3.149 Å), and is 8.2 Å thick, with its lowest 45% of atoms held. It has narrow (110) terraces, between close-packed steps. In rev-vdW-DF2's tests of this slab with Cl, CO and an adatom, a finer k-mesh than the energies' moved an energy of adsorption by up to 0.02 eV (0.9%), a wider cell (where the site was the same) by 0.010 eV (0.5%), and more held layers by 0.007 eV (0.4%), where the percentages are of those energies' mean size.", "method": "Plane-wave PAW DFT. rev-vdW-DF2 made the structures and vibrations, from starts that learned potentials proposed, and r²SCAN+rVV10, optB88-vdW and RPBE are single points on those structures. optB88-vdW is close kin to rev-vdW-DF2, so their agreement shows little, and RPBE has no dispersion, so it binds large fragments too weakly. A star marks what is adsorbed. Each fragment is alone in its cell on a clean face, where a film that grows is crowded and rough. Energies are electronic, with no zero-point energy unless they say so. The slab is Mo66, with its lowest 30 atoms held, in a cell of 1.11 nm² by 22.5 Å, with a dipole correction. Its k-mesh is 2×2 shifted for structures and 3×3 for energies, which are extrapolated from a Gaussian smearing of 0.2 eV. Each energy had a search for lower electronic states. rev-vdW-DF2's also tested for a magnet, and the other methods have spin only where it found one. Free molecules and solids were relaxed in rev-vdW-DF2 too, in cells and meshes of their own, and each method has one cutoff for them and the slab. Atoms count as bonded within 1.22 times the sum of their covalent radii plus 0.1 Å, and hollows of different stacking aren't told apart. Wavenumbers are with the slab held still, so by the reduced mass the stretch of a bond to one of its atoms is too low, by up to about half where that atom is much the lighter.", "search": "The learned potential PET-MAD relaxed 112 starts, which were made by docking it at random sites. It then tried 64 changes to the lowest. Another learned potential relaxed 144 more starts. DFT relaxed 5 of the proposed structures.", "known_errors": ["Against 9 binding energies of H, O and small molecules on Ru, Rh and Ir, derived from measurements, the mean absolute error was 0.33 eV (29% of the mean size) in rev-vdW-DF2, 0.49 (43%) in r²SCAN+rVV10, 0.33 (29%) in optB88-vdW and 0.29 (25%) in RPBE. In rev-vdW-DF2, all of them were too strong. RPBE's error is mostly that of NH₃ and two alkanes, which it binds too weakly or not at all. In rev-vdW-DF2, 7 differences between them of over 0.2 eV (0.61 on average) were 25% off, and 100% had the right sign. So rev-vdW-DF2 missed our pass mark (0.2 eV and 25%, with differences under 50% off and 85% right in sign). Trends between faces are barely tested. No measured case had a halogen, a precursor or a large ligand, or was on Mo or a compound.", "In all 26 whole reactions that were checked against tabulated enthalpies (of metal halides, carbonyls and RuO₄), all four methods put the way from the gaseous precursor to the film too far uphill, by a mean 1.6 to 1.9 eV a molecule (47% to 57% of the mean size). Their spread doesn't show this error, and how it's shared among the steps is unknown.", "A random 75 early fragments were searched again, about three times as hard and from another seed. In rev-vdW-DF2 that found a state over 0.1 eV lower (3% of a mean formation energy) in 6 of them, by at most 0.8 eV. The larger ones among them had had about 50 to 65 starts on PET-MAD, where later ones have 112."], "first_starts_that_became_something_else_on_PET-MAD": {"Mo* + CO*": 3}, "formation_energy_eV": {"reaction": "Mo(solid) + CH4(g) + H2O(g) → Mo(CO)* + 3 H2(g)", "rev-vdW-DF2": 0.83, "r²SCAN+rVV10": 0.89, "optB88-vdW": 0.85, "RPBE": 1.56, "range": "0.73 eV, 71% of their mean size (0.06 eV without RPBE)", "signs": "agree"}, "in_rev-vdW-DF2": {"bonded": "Mo to 6 Mo; C to 4 Mo; O to 3 Mo", "bonds_to_the_slab_Å": {"Mo1–Mo(s)": [2.5, 2.6, 2.65, 2.96, 2.97, 3.02], "C2–Mo(s)": [2.15, 2.35, 2.37, 2.42], "O3–Mo(s)": [2.16, 2.36, 2.45]}, "own_bonds_Å": {"Mo1–C2": 2.11, "C2–O3": 1.4}, "bader_charge_e": -1.25, "bader_charges_e": {"Mo1": 0.21, "C2": -0.39, "O3": -1.08}, "work_function_eV": {"clean": 4.45, "with_it": 4.4}, "d_band_centre_of_the_bonded_atoms_when_clean_eV": -0.2, "largest_move_of_a_slab_atom_Å": 0.17, "wavenumbers_cm-1": "124 136 181 185 282 357 398 455 867", "poses_and_their_eV_above_it_on_the_structures_mesh": [["Mo to 6 Mo; C to 4 Mo; O to 3 Mo", 0.0], ["Mo to 6 Mo; C to 3 Mo; O to 1 Mo", 0.26], ["Mo to 6 Mo; C to 3 Mo; O to 2 Mo", 0.27], ["Mo to 6 Mo; C to 2 Mo; O to 1 Mo", 0.42], ["Mo to 6 Mo; C to 1 Mo; O to 2 Mo", 0.45]], "structure_Å": "Mo1 0.00 0.00 0.76; C2 -1.51 1.42 0.36; O3 -2.80 1.41 0.90; Mo(s) -0.90 0.21 -1.56; Mo(s) 1.13 -1.63 -1.43; Mo(s) -0.02 2.65 -0.59; Mo(s) 2.02 0.80 -0.67; Mo(s) -0.92 -2.38 0.04; Mo(s) -2.87 -0.57 0.02; Mo(s) -2.88 2.13 -1.44; Mo(s) -4.99 1.38 0.01"}, "run_times": ["a search for a fragment's poses with the learned potential PET-MAD (69 atoms): 932 s on 16 vCPUs (Intel Xeon).", "relaxations with a learned potential, and not DFT (69 atoms): 21 s on one shared H100.", "rev-vdW-DF2 relaxation of a slab, 6 runs (66 to 69 atoms): 29 to 154 s each on 16 vCPUs (AMD EPYC, Intel Xeon).", "rev-vdW-DF2 single point on a slab, with a search for lower electronic states, 3 runs (66 to 69 atoms): 15 to 505 s each on 16 vCPUs (AMD EPYC, Intel Xeon).", "r²SCAN+rVV10 single point on a slab, with a search for lower electronic states, 2 runs (66 to 69 atoms): 109 to 181 s each on 16 vCPUs (AMD EPYC, Intel Xeon).", "optB88-vdW single point on a slab, with a search for lower electronic states, 2 runs (66 to 69 atoms): 31 to 187 s each on 16 vCPUs (AMD EPYC, Intel Xeon).", "RPBE single point on a slab, with a search for lower electronic states, 2 runs (66 to 69 atoms): 29 to 46 s each on 16 vCPUs (AMD EPYC).", "rev-vdW-DF2 force constants of an adsorbate by finite differences in the DFT code (69 atoms): 221 s on 16 vCPUs (AMD EPYC)."]}